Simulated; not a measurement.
{"formula": "Fe2MoAl", "space_group": "P4/mmm", "property": "Bader charges", "method": {"name": "r²SCAN, with Bader's analysis of the density", "program": "our DFT code", "known_error": "In our tests on over 100 crystals, our DFT code's and VASP's mean charges of an element differed by 0.01 e in the median, and by about 0.3 e at most, in perchlorates, where our DFT code's match a calculation with all the electrons."}, "notes": ["A Bader charge is not an oxidation state: in a salt it's usually smaller, and in an alloy it also counts how the atoms share the space.", "Our own script averages the atoms' charges, and gives any maximum of the density on a bond between two like atoms of a non-metal or metalloid to those atoms.", "Electrons between the atoms, as in an electride, count as an atom's unless the density has a maximum there.", "The remaining notes are on the crystal's structure and ground state.", "r²SCAN puts the magnetic metals Cr, Fe and Co too low in energy beside many of their compounds, so one that has been made can seem unstable, most of all where that element is among its competing phases.", "r²SCAN can give a metal moments that are too large, or that the real one lacks, and can choose the wrong order."], "caution": "The crystal's structure or ground state is in some doubt; see the notes after the results.", "values": {"mean_charges_e": {"Fe": -0.69, "Mo": 0.13, "Al": 1.25}, "mean_basin_volumes_Å3": {"Fe": 14.5, "Mo": 15.3, "Al": 8.5}}, "structure": {"cell": {"a": 3.017, "c": 5.802}, "sites": [["Fe", "2g", 0, 0, 0.2519], ["Mo", "1c", 0.5, 0.5, 0], ["Al", "1d", 0.5, 0.5, 0.5]], "relaxed_in": "r²SCAN", "starting_structure": "a calculated one from the Alexandria database"}, "ground_state": {"method": "r²SCAN", "program": "our DFT code", "energy_above_hull_meV_per_atom": 174, "magnetic_order": "antiferromagnetic"}, "notes_on_the_results": {"notes": ["The remaining notes are on the crystal's structure and ground state.", "Another structure of this formula, one from the Materials Project in space group Fm-3m, lies 75 meV per atom below the crystal.", "In its magnetic order, a distortion strains the crystal by up to 1.5%, which is averaged out in the structure that is given."]}, "run_times": {"this_property": ["Our DFT code, r²SCAN single point with Bader charges (16 atoms, 1,024 k-points, spin-polarised): 84 s on 16 vCPUs (AMD EPYC)."]}}